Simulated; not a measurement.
{"material": "amorphous Al₀.₅Zr₀.₅O₁.₅N₀.₁₇ on 4H-SiC", "family": "amorphous insulators on GaN and silicon carbide", "design": {"channel": "4H-SiC", "host": "Zr", "guest": "Al", "share": 0.5, "nitrogen": 0.1}, "what": "one periodic stack of amorphous Al₀.₅Zr₀.₅O₁.₅N₀.₁₇ and 4H-SiC(0001), with two interfaces", "formula": "Al20Zr20C120H24N8O70Si120", "method": "Quenched from the melt with the learned potential PET-MAD, and partly relaxed in r²SCAN with the channel's inner planes held. The barriers use this stack's line-up, HSE06 edges for the channel, and dielectric-dependent PBE0 edges for the vibrating glass. The channel is two mirrored halves, whose backs are capped with hydrogen and face each other across a gap.", "check_against_measurements": {"summary": "Barriers for holes were compared with 18 photoemission values from three groups, mostly of simple oxides on GaN. A change of insulator within one group's values was 0.63 eV off, against 1.03 eV for predicting no change, but among the metal oxides alone it was hardly better than predicting no change. Barriers for electrons failed the same check (1.6 eV off, no better than no change), and oxynitrides, the interface's own dipole and the other properties are unchecked.", "properties": {"barrier for holes": {"bar": "missed, with an error in a change of 0.63 eV, where 0.5 was allowed and predicting no change gives 1.03", "least_change_taken_as_resolved": "0.65 eV"}}, "failed": {"barrier for electrons": "an error in a change of 1.63 eV, against a bar of 0.50 and 1.60 for predicting no change"}}, "known_limit": "Against 12 measured cases on GaN and SiC, ten of this method's conduction edges were within about 0.8 eV, as often high as low. MgO's was about 3 eV too low, and that of an oxide of Al and Ti 1.5 eV too high. So a change in the barrier for electrons between insulators was no better than predicting none.", "caveats": ["By our own rule, a cell is partly crystallised if its cations' strongest Bragg peak is over half a perfect crystal's. Glassy ones have 0.15 to 0.4 of it, and some lie between.", "The hybrid's gaps of these glasses can miss those of real films by about 2 eV either way. Silica's is 9.9 eV against a measured 8.9 (Afanas'ev and Stesmans, 2000), and MgO's barriers on GaN are 2.3 eV for holes and 0.1 for electrons, against a measured 1.2 and 2.8 (Supardan and colleagues, 2019)."], "against_photoemission": "This very pair wasn't compared. In the check's Al₂O₃ on 4H-SiC, the insulator's conduction edge over the channel's valence edge is 0.82 eV below one group's measured value, and the barrier for holes is 0.71 eV above one group's measured value. In the check's Al₂Hf₂O₇ on 4H-SiC, the insulator's conduction edge over the channel's valence edge is 0.24 eV below one group's measured value, and the barrier for holes is 1.01 eV above one group's measured value. Nitrogen moves the valence edge, and this design may miss by another amount.", "quench_ps": 13.8, "partly_crystallised": false, "strongest_bragg_peak_of_the_cations": 0.325, "barriers_ev": {"electrons": -0.034, "holes": 2.261}, "r2scan_gap_at_one_k_point_ev": 2.408, "largest_force_left_ev_angstrom": 0.039, "structure_from_learned_potential": {"lattice_angstrom": [[9.228, 5.328, 0.0], [-9.228, 5.328, 0.0], [0.0, 0.0, 45.88]], "sites_fractional": [["Si", 0.0035, 0.5026, 0.5978], ["Si", 0.1641, 0.835, 0.5974], ["Si", 0.9979, 0.0025, 0.5976], ["Si", 0.1645, 0.3337, 0.5971], ["Si", 0.3366, 0.6705, 0.5961], ["Si", 0.331, 0.1625, 0.5987], ["Si", 0.4953, 0.4987, 0.5965], ["Si", 0.6724, 0.8326, 0.5987], ["Si", 0.5005, 0.0022, 0.5978], ["Si", 0.6618, 0.3337, 0.5979], ["Si", 0.8277, 0.6613, 0.5976], ["Si", 0.8325, 0.1683, 0.5968], ["C", 0.1674, 0.6692, 0.5836], ["C", 0.3323, 0.9989, 0.5836], ["C", 0.1665, 0.1672, 0.5844], ["C", 0.33, 0.4997, 0.5832], ["C", 0.5052, 0.8364, 0.5847], ["C", 0.4954, 0.3306, 0.5836], ["C", 0.6651, 0.6644, 0.5834], ["C", 0.8332, 0.0018, 0.5836], ["C", 0.6663, 0.1693, 0.584], ["C", 0.8334, 0.4983, 0.5845], ["C", 0.9943, 0.8324, 0.5843], ["C", 0.9998, 0.3352, 0.5836], ["Si", 0.1667, 0.6672, 0.5425], ["Si", 0.3333, 0.9999, 0.5427], ["Si", 0.1669, 0.1668, 0.5428], ["Si", 0.3326, 0.4996, 0.5422], ["Si", 0.5014, 0.8342, 0.5429], ["Si", 0.4989, 0.3322, 0.5426], ["Si", 0.6668, 0.6666, 0.5425], ["Si", 0.8332, 1.0, 0.5426], ["Si", 0.6664, 0.1673, 0.5427], ["Si", 0.8333, 0.4996, 0.5428], ["Si", 0.9984, 0.8331, 0.5428], ["Si", 1.0, 0.3339, 0.5424], ["C", 0.1667, 0.5, 0.5288], ["C", 0.3333, 0.8333, 0.5288], ["C", 0.1667, 1.0, 0.5288], ["C", 0.3333, 0.3333, 0.5288], ["C", 0.5, 0.6667, 0.5288], ["C", 0.5, 0.1667, 0.5288], ["C", 0.6667, 0.5, 0.5288], ["C", 0.8333, 0.8333, 0.5288], ["C", 0.6667, 1.0, 0.5288], ["C", 0.8333, 0.3333, 0.5288], ["C", 0.0, 0.6667, 0.5288], ["C", 0.0, 0.1667, 0.5288], ["Si", 0.1667, 0.5, 0.4875], ["Si", 0.3333, 0.8333, 0.4875], ["Si", 0.1667, 1.0, 0.4875], ["Si", 0.3333, 0.3333, 0.4875], ["Si", 0.5, 0.6667, 0.4875], ["Si", 0.5, 0.1667, 0.4875], ["Si", 0.6667, 0.5, 0.4875], ["Si", 0.8333, 0.8333, 0.4875], ["Si", 0.6667, 1.0, 0.4875], ["Si", 0.8333, 0.3333, 0.4875], ["Si", 0.0, 0.6667, 0.4875], ["Si", 0.0, 0.1667, 0.4875], ["C", 0.1667, 0.6667, 0.4738], ["C", 0.3333, 0.0, 0.4738], ["C", 0.1667, 0.1667, 0.4738], ["C", 0.3333, 0.5, 0.4738], ["C", 0.5, 0.8333, 0.4738], ["C", 0.5, 0.3333, 0.4738], ["C", 0.6667, 0.6667, 0.4738], ["C", 0.8333, 0.0, 0.4738], ["C", 0.6667, 0.1667, 0.4738], ["C", 0.8333, 0.5, 0.4738], ["C", 0.0, 0.8333, 0.4738], ["C", 0.0, 0.3333, 0.4738], ["Si", 0.1667, 0.6667, 0.4327], ["Si", 0.3333, 0.0, 0.4327], ["Si", 0.1667, 0.1667, 0.4327], ["Si", 0.3333, 0.5, 0.4327], ["Si", 0.5, 0.8333, 0.4327], ["Si", 0.5, 0.3333, 0.4327], ["Si", 0.6667, 0.6667, 0.4327], ["Si", 0.8333, 0.0, 0.4327], ["Si", 0.6667, 0.1667, 0.4327], ["Si", 0.8333, 0.5, 0.4327], ["Si", 0.0, 0.8333, 0.4327], ["Si", 0.0, 0.3333, 0.4327], ["C", 1.0, 0.5, 0.4191], ["C", 0.1667, 0.8333, 0.4191], ["C", 0.0, 0.0, 0.4191], ["C", 0.1667, 0.3333, 0.4191], ["C", 0.3333, 0.6667, 0.4191], ["C", 0.3333, 0.1667, 0.4191], ["C", 0.5, 0.5, 0.4191], ["C", 0.6667, 0.8333, 0.4191], ["C", 0.5, 1.0, 0.4191], ["C", 0.6667, 0.3333, 0.4191], ["C", 0.8333, 0.6667, 0.4191], ["C", 0.8333, 0.1667, 0.4191], ["Si", 1.0, 0.5, 0.3778], ["Si", 0.1667, 0.8333, 0.3778], ["Si", 0.0, 0.0, 0.3778], ["Si", 0.1667, 0.3333, 0.3778], ["Si", 0.3333, 0.6667, 0.3778], ["Si", 0.3333, 0.1667, 0.3778], ["Si", 0.5, 0.5, 0.3778], ["Si", 0.6667, 0.8333, 0.3778], ["Si", 0.5, 1.0, 0.3778], ["Si", 0.6667, 0.3333, 0.3778], ["Si", 0.8333, 0.6667, 0.3778], ["Si", 0.8333, 0.1667, 0.3778], ["C", 0.1667, 0.6667, 0.364], ["C", 0.3333, 0.0, 0.364], ["C", 0.1667, 0.1667, 0.364], ["C", 0.3333, 0.5, 0.364], ["C", 0.5, 0.8333, 0.364], ["C", 0.5, 0.3333, 0.364], ["C", 0.6667, 0.6667, 0.364], ["C", 0.8333, 0.0, 0.364], ["C", 0.6667, 0.1667, 0.364], ["C", 0.8333, 0.5, 0.364], ["C", 0.0, 0.8333, 0.364], ["C", 0.0, 0.3333, 0.364], ["H", 0.1667, 0.6667, 0.3407], ["H", 0.3333, 0.0, 0.3407], ["H", 0.1667, 0.1667, 0.3407], ["H", 0.3333, 0.5, 0.3407], ["H", 0.5, 0.8333, 0.3407], ["H", 0.5, 0.3333, 0.3407], ["H", 0.6667, 0.6667, 0.3407], ["H", 0.8333, 0.0, 0.3407], ["H", 0.6667, 0.1667, 0.3407], ["H", 0.8333, 0.5, 0.3407], ["H", 0.0, 0.8333, 0.3407], ["H", 0.0, 0.3333, 0.3407], ["Si", 0.0087, 0.5077, 0.0002], ["Si", 0.1749, 0.8442, 0.0008], ["Si", 0.001, 0.0034, 0.001], ["Si", 0.1713, 0.3412, 0.9985], ["Si", 0.3421, 0.6744, 0.9991], ["Si", 0.3345, 0.1723, 0.9999], ["Si", 0.5071, 0.5031, 0.998], ["Si", 0.6707, 0.8382, 0.9996], ["Si", 0.5054, 0.0069, 0.9986], ["Si", 0.6728, 0.3365, 0.0018], ["Si", 0.8405, 0.6715, 0.9993], ["Si", 0.8353, 0.175, 0.9987], ["C", 0.1741, 0.6745, 0.0135], ["C", 0.3391, 0.0075, 0.0136], ["C", 0.1684, 0.1726, 0.0135], ["C", 0.3401, 0.5058, 0.0124], ["C", 0.5043, 0.8393, 0.0133], ["C", 0.5039, 0.3372, 0.0138], ["C", 0.6721, 0.6705, 0.0124], ["C", 0.8354, 0.006, 0.0132], ["C", 0.6692, 0.1695, 0.0144], ["C", 0.84, 0.5047, 0.0136], ["C", 0.0045, 0.8381, 0.0141], ["C", 0.0046, 0.3396, 0.0131], ["Si", 0.1681, 0.6679, 0.0548], ["Si", 0.3346, 0.0014, 0.0547], ["Si", 0.167, 0.168, 0.0547], ["Si", 0.3348, 0.501, 0.0541], ["Si", 0.5004, 0.8343, 0.0545], ["Si", 0.5002, 0.3339, 0.0548], ["Si", 0.6673, 0.667, 0.0542], ["Si", 0.8333, 0.0012, 0.0545], ["Si", 0.6668, 0.1665, 0.055], ["Si", 0.8347, 0.5008, 0.0549], ["Si", 0.0006, 0.834, 0.055], ["Si", 0.0007, 0.3343, 0.0545], ["C", 0.1667, 0.5, 0.0685], ["C", 0.3333, 0.8333, 0.0685], ["C", 0.1667, 1.0, 0.0685], ["C", 0.3333, 0.3333, 0.0685], ["C", 0.5, 0.6667, 0.0685], ["C", 0.5, 0.1667, 0.0685], ["C", 0.6667, 0.5, 0.0685], ["C", 0.8333, 0.8333, 0.0685], ["C", 0.6667, 1.0, 0.0685], ["C", 0.8333, 0.3333, 0.0685], ["C", 0.0, 0.6667, 0.0685], ["C", 0.0, 0.1667, 0.0685], ["Si", 0.1667, 0.5, 0.1098], ["Si", 0.3333, 0.8333, 0.1098], ["Si", 0.1667, 1.0, 0.1098], ["Si", 0.3333, 0.3333, 0.1098], ["Si", 0.5, 0.6667, 0.1098], ["Si", 0.5, 0.1667, 0.1098], ["Si", 0.6667, 0.5, 0.1098], ["Si", 0.8333, 0.8333, 0.1098], ["Si", 0.6667, 1.0, 0.1098], ["Si", 0.8333, 0.3333, 0.1098], ["Si", 0.0, 0.6667, 0.1098], ["Si", 0.0, 0.1667, 0.1098], ["C", 0.1667, 0.6667, 0.1235], ["C", 0.3333, 0.0, 0.1235], ["C", 0.1667, 0.1667, 0.1235], ["C", 0.3333, 0.5, 0.1235], ["C", 0.5, 0.8333, 0.1235], ["C", 0.5, 0.3333, 0.1235], ["C", 0.6667, 0.6667, 0.1235], ["C", 0.8333, 0.0, 0.1235], ["C", 0.6667, 0.1667, 0.1235], ["C", 0.8333, 0.5, 0.1235], ["C", 0.0, 0.8333, 0.1235], ["C", 0.0, 0.3333, 0.1235], ["Si", 0.1667, 0.6667, 0.1646], ["Si", 0.3333, 0.0, 0.1646], ["Si", 0.1667, 0.1667, 0.1646], ["Si", 0.3333, 0.5, 0.1646], ["Si", 0.5, 0.8333, 0.1646], ["Si", 0.5, 0.3333, 0.1646], ["Si", 0.6667, 0.6667, 0.1646], ["Si", 0.8333, 0.0, 0.1646], ["Si", 0.6667, 0.1667, 0.1646], ["Si", 0.8333, 0.5, 0.1646], ["Si", 0.0, 0.8333, 0.1646], ["Si", 0.0, 0.3333, 0.1646], ["C", 1.0, 0.5, 0.1782], ["C", 0.1667, 0.8333, 0.1782], ["C", 0.0, 0.0, 0.1782], ["C", 0.1667, 0.3333, 0.1782], ["C", 0.3333, 0.6667, 0.1782], ["C", 0.3333, 0.1667, 0.1782], ["C", 0.5, 0.5, 0.1782], ["C", 0.6667, 0.8333, 0.1782], ["C", 0.5, 1.0, 0.1782], ["C", 0.6667, 0.3333, 0.1782], ["C", 0.8333, 0.6667, 0.1782], ["C", 0.8333, 0.1667, 0.1782], ["Si", 1.0, 0.5, 0.2195], ["Si", 0.1667, 0.8333, 0.2195], ["Si", 0.0, 0.0, 0.2195], ["Si", 0.1667, 0.3333, 0.2195], ["Si", 0.3333, 0.6667, 0.2195], ["Si", 0.3333, 0.1667, 0.2195], ["Si", 0.5, 0.5, 0.2195], ["Si", 0.6667, 0.8333, 0.2195], ["Si", 0.5, 1.0, 0.2195], ["Si", 0.6667, 0.3333, 0.2195], ["Si", 0.8333, 0.6667, 0.2195], ["Si", 0.8333, 0.1667, 0.2195], ["C", 0.1667, 0.6667, 0.2333], ["C", 0.3333, 0.0, 0.2333], ["C", 0.1667, 0.1667, 0.2333], ["C", 0.3333, 0.5, 0.2333], ["C", 0.5, 0.8333, 0.2333], ["C", 0.5, 0.3333, 0.2333], ["C", 0.6667, 0.6667, 0.2333], ["C", 0.8333, 0.0, 0.2333], ["C", 0.6667, 0.1667, 0.2333], ["C", 0.8333, 0.5, 0.2333], ["C", 0.0, 0.8333, 0.2333], ["C", 0.0, 0.3333, 0.2333], ["H", 0.1667, 0.6667, 0.2566], ["H", 0.3333, 0.0, 0.2566], ["H", 0.1667, 0.1667, 0.2566], ["H", 0.3333, 0.5, 0.2566], ["H", 0.5, 0.8333, 0.2566], ["H", 0.5, 0.3333, 0.2566], ["H", 0.6667, 0.6667, 0.2566], ["H", 0.8333, 0.0, 0.2566], ["H", 0.6667, 0.1667, 0.2566], ["H", 0.8333, 0.5, 0.2566], ["H", 0.0, 0.8333, 0.2566], ["H", 0.0, 0.3333, 0.2566], ["N", 0.1418, 0.8383, 0.634], ["Zr", 0.971, 0.1679, 0.6629], ["O", 0.9232, 0.4542, 0.7978], ["O", 0.8658, 0.6723, 0.9643], ["O", 0.4949, 0.342, 0.6783], ["O", 0.2031, 0.5071, 0.8229], ["O", 0.2092, 0.0172, 0.7864], ["O", 0.0235, 0.5185, 0.6344], ["O", 0.1468, 0.1482, 0.679], ["O", 0.5821, 0.7598, 0.8947], ["O", 0.9419, 0.711, 0.7735], ["O", 0.6873, 0.0584, 0.9152], ["O", 0.9154, 0.547, 0.7266], ["Al", 0.1872, 0.5176, 0.9454], ["O", 0.1935, 0.5486, 0.9084], ["Zr", 0.6583, 0.6418, 0.8691], ["O", 0.6657, 0.7953, 0.84], ["O", 0.5093, 0.0221, 0.633], ["Al", 0.4695, 0.3301, 0.8296], ["O", 0.0344, 0.3568, 0.6885], ["O", 0.5181, 0.4861, 0.9625], ["Zr", 0.5448, 0.8629, 0.9343], ["O", 0.997, 0.9203, 0.8492], ["O", 0.6426, 0.3408, 0.6337], ["Zr", 0.2069, 0.5209, 0.6587], ["Zr", 0.0185, 0.3369, 0.8177], ["Al", 0.6201, 0.4861, 0.6529], ["O", 0.4093, 0.3128, 0.7916], ["O", 0.2263, 0.8687, 0.7443], ["O", 0.2143, 0.0837, 0.9066], ["O", 0.7141, 0.7489, 0.7418], ["Al", 0.0231, 0.6916, 0.9495], ["Al", 0.6641, 0.9788, 0.7077], ["O", 0.2224, 0.6231, 0.7361], ["Al", 0.7952, 0.4252, 0.8258], ["O", 0.879, 0.3684, 0.8535], ["O", 0.5041, 0.4718, 0.8529], ["Zr", 0.3186, 0.2863, 0.7026], ["O", 0.1024, 0.6633, 0.8612], ["Al", 0.1554, 0.4434, 0.7214], ["N", 0.3319, 0.1775, 0.9621], ["Zr", 0.1126, 0.1055, 0.8699], ["O", 0.4936, 0.4413, 0.7348], ["Al", 0.2264, 0.1811, 0.8012], ["O", 0.6151, 0.3071, 0.8244], ["O", 0.6716, 0.6441, 0.6794], ["Zr", 0.9947, 0.7784, 0.8172], ["Al", 0.231, 0.7113, 0.8917], ["O", 0.7927, 0.1323, 0.7963], ["Zr", 0.3292, 0.8387, 0.7076], ["O", 0.8325, 0.6026, 0.838], ["Zr", 0.0458, 0.5952, 0.7616], ["O", 0.3429, 0.6734, 0.9625], ["O", 0.6608, 0.8362, 0.9642], ["Zr", 0.509, 0.1505, 0.6643], ["O", 0.8017, 0.98, 0.684], ["O", 0.0089, 0.1557, 0.9044], ["N", 0.9787, 0.1759, 0.8498], ["O", 0.4832, 0.9925, 0.7798], ["Al", 0.2262, 0.6748, 0.8332], ["O", 0.0372, 0.5369, 0.9635], ["O", 0.9988, 0.376, 0.7481], ["O", 0.006, 0.0189, 0.634], ["Zr", 0.845, 0.1862, 0.8845], ["Al", 0.488, 0.3059, 0.7579], ["O", 0.526, 0.0129, 0.6948], ["Al", 0.7991, 0.8241, 0.6634], ["O", 0.2903, 0.9979, 0.6842], ["O", 0.1655, 0.2874, 0.7323], ["O", 0.8461, 0.1741, 0.6324], ["O", 0.3722, 0.7668, 0.8578], ["Al", 0.5591, 0.8468, 0.8632], ["O", 0.1847, 0.681, 0.6812], ["O", 0.532, 0.2192, 0.9215], ["Zr", 0.9117, 0.5295, 0.8874], ["O", 0.4931, 0.5, 0.6316], ["Al", 0.6968, 0.2046, 0.9402], ["O", 0.6911, 0.0302, 0.857], ["O", 0.9702, 0.8427, 0.6754], ["O", 0.1765, 0.8491, 0.9641], ["O", 0.7602, 0.5766, 0.8954], ["Zr", 0.7991, 0.3299, 0.7225], ["Al", 0.1569, 0.0022, 0.657], ["Zr", 0.3532, 0.0269, 0.9331], ["O", 0.7001, 0.8306, 0.6333], ["O", 0.2807, 0.1953, 0.839], ["Al", 0.1816, 0.0084, 0.7469], ["O", 0.1514, 0.3376, 0.6338], ["Al", 0.3014, 0.9097, 0.7826], ["O", 0.8764, 0.8769, 0.7971], ["Zr", 0.1298, 0.1641, 0.9407], ["O", 0.0007, 0.0036, 0.9653], ["O", 0.339, 0.1664, 0.7367], ["Zr", 0.0098, 0.6874, 0.6596], ["Zr", 0.5589, 0.6332, 0.7154], ["O", 0.0064, 0.9812, 0.7431], ["O", 0.3207, 0.4923, 0.6952], ["N", 0.1694, 0.351, 0.9609], ["Zr", 0.974, 0.1639, 0.754], ["O", 0.0586, 0.698, 0.9128], ["N", 0.0713, 0.2006, 0.7934], ["Zr", 0.8294, 0.0015, 0.8245], ["O", 0.8113, 0.6335, 0.6345], ["O", 0.5095, 0.7955, 0.7133], ["Al", 0.8707, 0.818, 0.7609], ["O", 0.8249, 0.1918, 0.9641], ["O", 0.6395, 0.2758, 0.7559], ["Al", 0.5144, 0.3296, 0.9496], ["O", 0.8372, 0.3427, 0.9113], ["N", 0.5086, 0.0116, 0.9609], ["O", 0.3653, 0.8637, 0.9112], ["N", 0.1761, 0.7543, 0.8033], ["O", 0.3393, 0.6647, 0.6317], ["N", 0.7592, 0.1089, 0.7374], ["Al", 0.6569, 0.1187, 0.7705], ["O", 0.6701, 0.3325, 0.9656], ["O", 0.3212, 0.1413, 0.6345], ["O", 0.7116, 0.2803, 0.6852]]}, "structure_after_r2scan": {"lattice_angstrom": [[9.228, 5.328, 0.0], [-9.228, 5.328, 0.0], [0.0, 0.0, 45.88]], "sites_fractional": [["Si", 0.0014, 0.5013, 0.598], ["Si", 0.1654, 0.836, 0.5975], ["Si", 0.9957, 0.0006, 0.5966], ["Si", 0.1619, 0.3316, 0.5968], ["Si", 0.3337, 0.6667, 0.597], ["Si", 0.3305, 0.1633, 0.5977], ["Si", 0.4948, 0.4978, 0.5965], ["Si", 0.6699, 0.8304, 0.5986], ["Si", 0.4987, 0.0001, 0.5975], ["Si", 0.6609, 0.3325, 0.5982], ["Si", 0.8278, 0.6624, 0.5974], ["Si", 0.8304, 0.1664, 0.5964], ["C", 0.1665, 0.6683, 0.5841], ["C", 0.3324, 0.999, 0.5833], ["C", 0.1649, 0.1662, 0.584], ["C", 0.329, 0.4981, 0.5834], ["C", 0.5021, 0.8334, 0.5851], ["C", 0.496, 0.3309, 0.5835], ["C", 0.664, 0.6635, 0.5832], ["C", 0.8308, 0.9999, 0.5833], ["C", 0.6645, 0.168, 0.5841], ["C", 0.8321, 0.4977, 0.5849], ["C", 0.9951, 0.832, 0.5841], ["C", 0.9978, 0.3342, 0.5836], ["Si", 0.1667, 0.6671, 0.5427], ["Si", 0.3332, 0.9997, 0.5425], ["Si", 0.1666, 0.1668, 0.5425], ["Si", 0.3324, 0.4993, 0.5423], ["Si", 0.5006, 0.8333, 0.5431], ["Si", 0.4992, 0.3324, 0.5426], ["Si", 0.6665, 0.6663, 0.5424], ["Si", 0.8327, 0.9996, 0.5424], ["Si", 0.6661, 0.1672, 0.5427], ["Si", 0.833, 0.4993, 0.5429], ["Si", 0.9986, 0.8329, 0.5427], ["Si", 0.9997, 0.3339, 0.5424], ["C", 0.1667, 0.5, 0.5288], ["C", 0.3333, 0.8333, 0.5288], ["C", 0.1667, 1.0, 0.5288], ["C", 0.3333, 0.3333, 0.5288], ["C", 0.5, 0.6667, 0.5288], ["C", 0.5, 0.1667, 0.5288], ["C", 0.6667, 0.5, 0.5288], ["C", 0.8333, 0.8333, 0.5288], ["C", 0.6667, 1.0, 0.5288], ["C", 0.8333, 0.3333, 0.5288], ["C", 0.0, 0.6667, 0.5288], ["C", 0.0, 0.1667, 0.5288], ["Si", 0.1667, 0.5, 0.4875], ["Si", 0.3333, 0.8333, 0.4875], ["Si", 0.1667, 1.0, 0.4875], ["Si", 0.3333, 0.3333, 0.4875], ["Si", 0.5, 0.6667, 0.4875], ["Si", 0.5, 0.1667, 0.4875], ["Si", 0.6667, 0.5, 0.4875], ["Si", 0.8333, 0.8333, 0.4875], ["Si", 0.6667, 1.0, 0.4875], ["Si", 0.8333, 0.3333, 0.4875], ["Si", 0.0, 0.6667, 0.4875], ["Si", 0.0, 0.1667, 0.4875], ["C", 0.1667, 0.6667, 0.4738], ["C", 0.3333, 0.0, 0.4738], ["C", 0.1667, 0.1667, 0.4738], ["C", 0.3333, 0.5, 0.4738], ["C", 0.5, 0.8333, 0.4738], ["C", 0.5, 0.3333, 0.4738], ["C", 0.6667, 0.6667, 0.4738], ["C", 0.8333, 0.0, 0.4738], ["C", 0.6667, 0.1667, 0.4738], ["C", 0.8333, 0.5, 0.4738], ["C", 0.0, 0.8333, 0.4738], ["C", 0.0, 0.3333, 0.4738], ["Si", 0.1667, 0.6667, 0.4327], ["Si", 0.3333, 0.0, 0.4327], ["Si", 0.1667, 0.1667, 0.4327], ["Si", 0.3333, 0.5, 0.4327], ["Si", 0.5, 0.8333, 0.4327], ["Si", 0.5, 0.3333, 0.4327], ["Si", 0.6667, 0.6667, 0.4327], ["Si", 0.8333, 0.0, 0.4327], ["Si", 0.6667, 0.1667, 0.4327], ["Si", 0.8333, 0.5, 0.4327], ["Si", 0.0, 0.8333, 0.4327], ["Si", 0.0, 0.3333, 0.4327], ["C", 1.0, 0.5, 0.4191], ["C", 0.1667, 0.8333, 0.4191], ["C", 0.0, 0.0, 0.4191], ["C", 0.1667, 0.3333, 0.4191], ["C", 0.3333, 0.6667, 0.4191], ["C", 0.3333, 0.1667, 0.4191], ["C", 0.5, 0.5, 0.4191], ["C", 0.6667, 0.8333, 0.4191], ["C", 0.5, 1.0, 0.4191], ["C", 0.6667, 0.3333, 0.4191], ["C", 0.8333, 0.6667, 0.4191], ["C", 0.8333, 0.1667, 0.4191], ["Si", 1.0, 0.5, 0.3778], ["Si", 0.1667, 0.8333, 0.3778], ["Si", 0.0, 0.0, 0.3778], ["Si", 0.1667, 0.3333, 0.3778], ["Si", 0.3333, 0.6667, 0.3778], ["Si", 0.3333, 0.1667, 0.3778], ["Si", 0.5, 0.5, 0.3778], ["Si", 0.6667, 0.8333, 0.3778], ["Si", 0.5, 1.0, 0.3778], ["Si", 0.6667, 0.3333, 0.3778], ["Si", 0.8333, 0.6667, 0.3778], ["Si", 0.8333, 0.1667, 0.3778], ["C", 0.1667, 0.6667, 0.364], ["C", 0.3333, 0.0, 0.364], ["C", 0.1667, 0.1667, 0.364], ["C", 0.3333, 0.5, 0.364], ["C", 0.5, 0.8333, 0.364], ["C", 0.5, 0.3333, 0.364], ["C", 0.6667, 0.6667, 0.364], ["C", 0.8333, 0.0, 0.364], ["C", 0.6667, 0.1667, 0.364], ["C", 0.8333, 0.5, 0.364], ["C", 0.0, 0.8333, 0.364], ["C", 0.0, 0.3333, 0.364], ["H", 0.1667, 0.6667, 0.3407], ["H", 0.3333, 0.0, 0.3407], ["H", 0.1667, 0.1667, 0.3407], ["H", 0.3333, 0.5, 0.3407], ["H", 0.5, 0.8333, 0.3407], ["H", 0.5, 0.3333, 0.3407], ["H", 0.6667, 0.6667, 0.3407], ["H", 0.8333, 0.0, 0.3407], ["H", 0.6667, 0.1667, 0.3407], ["H", 0.8333, 0.5, 0.3407], ["H", 0.0, 0.8333, 0.3407], ["H", 0.0, 0.3333, 0.3407], ["Si", 0.0052, 0.5022, 0.0007], ["Si", 0.1707, 0.838, 0.0006], ["Si", 0.9979, 0.9985, 0.0013], ["Si", 0.1678, 0.3353, 0.9991], ["Si", 0.3382, 0.6685, 0.9999], ["Si", 0.3308, 0.1665, 0.9999], ["Si", 0.5045, 0.4979, 0.9979], ["Si", 0.6681, 0.8331, 0.9999], ["Si", 0.5024, 0.0017, 0.9988], ["Si", 0.6702, 0.3316, 0.0018], ["Si", 0.8377, 0.667, 0.9993], ["Si", 0.8321, 0.1694, 0.9988], ["C", 0.171, 0.6699, 0.0136], ["C", 0.3357, 0.002, 0.0134], ["C", 0.1657, 0.1676, 0.0137], ["C", 0.3378, 0.501, 0.0126], ["C", 0.5017, 0.8345, 0.0134], ["C", 0.5015, 0.3325, 0.0137], ["C", 0.6695, 0.6661, 0.0123], ["C", 0.8327, 0.0014, 0.0132], ["C", 0.6669, 0.1654, 0.0144], ["C", 0.8369, 0.5003, 0.0136], ["C", 0.002, 0.8338, 0.014], ["C", 0.0014, 0.3346, 0.0133], ["Si", 0.1677, 0.6673, 0.0549], ["Si", 0.3339, 0.0004, 0.0547], ["Si", 0.1665, 0.1672, 0.0548], ["Si", 0.3345, 0.5001, 0.0543], ["Si", 0.5, 0.8336, 0.0546], ["Si", 0.4998, 0.333, 0.0548], ["Si", 0.6669, 0.6662, 0.0542], ["Si", 0.8328, 0.0004, 0.0546], ["Si", 0.6663, 0.1658, 0.055], ["Si", 0.8341, 0.4999, 0.0549], ["Si", 0.0002, 0.8333, 0.055], ["Si", 1.0, 0.3333, 0.0546], ["C", 0.1667, 0.5, 0.0685], ["C", 0.3333, 0.8333, 0.0685], ["C", 0.1667, 1.0, 0.0685], ["C", 0.3333, 0.3333, 0.0685], ["C", 0.5, 0.6667, 0.0685], ["C", 0.5, 0.1667, 0.0685], ["C", 0.6667, 0.5, 0.0685], ["C", 0.8333, 0.8333, 0.0685], ["C", 0.6667, 1.0, 0.0685], ["C", 0.8333, 0.3333, 0.0685], ["C", 0.0, 0.6667, 0.0685], ["C", 0.0, 0.1667, 0.0685], ["Si", 0.1667, 0.5, 0.1098], ["Si", 0.3333, 0.8333, 0.1098], ["Si", 0.1667, 1.0, 0.1098], ["Si", 0.3333, 0.3333, 0.1098], ["Si", 0.5, 0.6667, 0.1098], ["Si", 0.5, 0.1667, 0.1098], ["Si", 0.6667, 0.5, 0.1098], ["Si", 0.8333, 0.8333, 0.1098], ["Si", 0.6667, 1.0, 0.1098], ["Si", 0.8333, 0.3333, 0.1098], ["Si", 0.0, 0.6667, 0.1098], ["Si", 0.0, 0.1667, 0.1098], ["C", 0.1667, 0.6667, 0.1235], ["C", 0.3333, 0.0, 0.1235], ["C", 0.1667, 0.1667, 0.1235], ["C", 0.3333, 0.5, 0.1235], ["C", 0.5, 0.8333, 0.1235], ["C", 0.5, 0.3333, 0.1235], ["C", 0.6667, 0.6667, 0.1235], ["C", 0.8333, 0.0, 0.1235], ["C", 0.6667, 0.1667, 0.1235], ["C", 0.8333, 0.5, 0.1235], ["C", 0.0, 0.8333, 0.1235], ["C", 0.0, 0.3333, 0.1235], ["Si", 0.1667, 0.6667, 0.1646], ["Si", 0.3333, 0.0, 0.1646], ["Si", 0.1667, 0.1667, 0.1646], ["Si", 0.3333, 0.5, 0.1646], ["Si", 0.5, 0.8333, 0.1646], ["Si", 0.5, 0.3333, 0.1646], ["Si", 0.6667, 0.6667, 0.1646], ["Si", 0.8333, 0.0, 0.1646], ["Si", 0.6667, 0.1667, 0.1646], ["Si", 0.8333, 0.5, 0.1646], ["Si", 0.0, 0.8333, 0.1646], ["Si", 0.0, 0.3333, 0.1646], ["C", 1.0, 0.5, 0.1782], ["C", 0.1667, 0.8333, 0.1782], ["C", 0.0, 0.0, 0.1782], ["C", 0.1667, 0.3333, 0.1782], ["C", 0.3333, 0.6667, 0.1782], ["C", 0.3333, 0.1667, 0.1782], ["C", 0.5, 0.5, 0.1782], ["C", 0.6667, 0.8333, 0.1782], ["C", 0.5, 1.0, 0.1782], ["C", 0.6667, 0.3333, 0.1782], ["C", 0.8333, 0.6667, 0.1782], ["C", 0.8333, 0.1667, 0.1782], ["Si", 1.0, 0.5, 0.2195], ["Si", 0.1667, 0.8333, 0.2195], ["Si", 0.0, 0.0, 0.2195], ["Si", 0.1667, 0.3333, 0.2195], ["Si", 0.3333, 0.6667, 0.2195], ["Si", 0.3333, 0.1667, 0.2195], ["Si", 0.5, 0.5, 0.2195], ["Si", 0.6667, 0.8333, 0.2195], ["Si", 0.5, 1.0, 0.2195], ["Si", 0.6667, 0.3333, 0.2195], ["Si", 0.8333, 0.6667, 0.2195], ["Si", 0.8333, 0.1667, 0.2195], ["C", 0.1667, 0.6667, 0.2333], ["C", 0.3333, 0.0, 0.2333], ["C", 0.1667, 0.1667, 0.2333], ["C", 0.3333, 0.5, 0.2333], ["C", 0.5, 0.8333, 0.2333], ["C", 0.5, 0.3333, 0.2333], ["C", 0.6667, 0.6667, 0.2333], ["C", 0.8333, 0.0, 0.2333], ["C", 0.6667, 0.1667, 0.2333], ["C", 0.8333, 0.5, 0.2333], ["C", 0.0, 0.8333, 0.2333], ["C", 0.0, 0.3333, 0.2333], ["H", 0.1667, 0.6667, 0.2566], ["H", 0.3333, 0.0, 0.2566], ["H", 0.1667, 0.1667, 0.2566], ["H", 0.3333, 0.5, 0.2566], ["H", 0.5, 0.8333, 0.2566], ["H", 0.5, 0.3333, 0.2566], ["H", 0.6667, 0.6667, 0.2566], ["H", 0.8333, 0.0, 0.2566], ["H", 0.6667, 0.1667, 0.2566], ["H", 0.8333, 0.5, 0.2566], ["H", 0.0, 0.8333, 0.2566], ["H", 0.0, 0.3333, 0.2566], ["N", 0.1509, 0.8456, 0.6346], ["Zr", 0.9495, 0.1497, 0.6632], ["O", 0.9008, 0.4054, 0.7987], ["O", 0.8613, 0.6654, 0.9643], ["O", 0.4936, 0.3355, 0.68], ["O", 0.1813, 0.4604, 0.8263], ["O", 0.19, 0.9717, 0.7892], ["O", 0.019, 0.5167, 0.6347], ["O", 0.13, 0.1464, 0.6765], ["O", 0.5527, 0.7304, 0.8977], ["O", 0.9221, 0.6651, 0.7767], ["O", 0.6712, 0.0361, 0.9155], ["O", 0.8943, 0.5063, 0.7299], ["Al", 0.1809, 0.5067, 0.9463], ["O", 0.1918, 0.5339, 0.9093], ["Zr", 0.62, 0.6021, 0.8741], ["O", 0.6428, 0.7542, 0.8439], ["O", 0.5021, 0.0135, 0.6329], ["Al", 0.449, 0.2911, 0.8319], ["O", 0.0158, 0.337, 0.6894], ["O", 0.5133, 0.4773, 0.9624], ["Zr", 0.5266, 0.8416, 0.9362], ["O", 0.9856, 0.8795, 0.8514], ["O", 0.6425, 0.3375, 0.6345], ["Zr", 0.1995, 0.5037, 0.6594], ["Zr", 0.9997, 0.2911, 0.8182], ["Al", 0.6086, 0.4713, 0.6534], ["O", 0.3927, 0.2726, 0.7936], ["O", 0.2015, 0.8223, 0.7459], ["O", 0.2022, 0.063, 0.9074], ["O", 0.6925, 0.6907, 0.7438], ["Al", 0.0154, 0.6796, 0.9494], ["Al", 0.6429, 0.9455, 0.7062], ["O", 0.208, 0.5776, 0.7388], ["Al", 0.7753, 0.3804, 0.8269], ["O", 0.8629, 0.3298, 0.8545], ["O", 0.4779, 0.4301, 0.8557], ["Zr", 0.3039, 0.2347, 0.703], ["O", 0.0846, 0.6316, 0.8615], ["Al", 0.1402, 0.4008, 0.7216], ["N", 0.326, 0.169, 0.962], ["Zr", 0.0944, 0.0691, 0.8709], ["O", 0.4703, 0.3947, 0.736], ["Al", 0.2088, 0.1401, 0.8022], ["O", 0.5942, 0.2666, 0.8274], ["O", 0.6692, 0.6271, 0.6793], ["Zr", 0.9777, 0.7343, 0.82], ["Al", 0.2139, 0.6904, 0.8926], ["O", 0.7696, 0.0816, 0.7961], ["Zr", 0.3207, 0.7797, 0.7144], ["O", 0.8187, 0.5567, 0.8402], ["Zr", 0.0258, 0.5505, 0.764], ["O", 0.3372, 0.6652, 0.963], ["O", 0.655, 0.8276, 0.9643], ["Zr", 0.497, 0.1341, 0.6645], ["O", 0.7868, 0.9575, 0.6834], ["O", 0.9977, 0.1351, 0.9046], ["N", 0.9532, 0.129, 0.8499], ["O", 0.4608, 0.9376, 0.7776], ["Al", 0.2071, 0.6306, 0.8348], ["O", 0.0329, 0.5283, 0.9638], ["O", 0.9832, 0.334, 0.749], ["O", 0.9987, 0.0112, 0.633], ["Zr", 0.8274, 0.1557, 0.8853], ["Al", 0.4678, 0.2636, 0.7596], ["O", 0.4877, 0.9609, 0.6954], ["Al", 0.7929, 0.8036, 0.6617], ["O", 0.2922, 0.0452, 0.6847], ["O", 0.1424, 0.239, 0.7311], ["O", 0.8368, 0.1686, 0.632], ["O", 0.3527, 0.7364, 0.8585], ["Al", 0.5374, 0.8166, 0.8653], ["O", 0.1788, 0.6689, 0.6836], ["O", 0.5231, 0.2075, 0.9215], ["Zr", 0.8909, 0.5019, 0.8871], ["O", 0.4912, 0.4957, 0.6316], ["Al", 0.6844, 0.1853, 0.941], ["O", 0.6703, 0.9953, 0.8576], ["O", 0.9689, 0.8375, 0.6756], ["O", 0.1697, 0.8387, 0.9637], ["O", 0.7408, 0.5502, 0.8971], ["Zr", 0.7841, 0.291, 0.724], ["Al", 0.153, 0.0101, 0.6549], ["Zr", 0.3446, 0.0159, 0.9333], ["O", 0.6947, 0.825, 0.6331], ["O", 0.26, 0.1561, 0.8402], ["Al", 0.1584, 0.9627, 0.7496], ["O", 0.1442, 0.3318, 0.6333], ["Al", 0.281, 0.8639, 0.7841], ["O", 0.851, 0.8268, 0.8001], ["Zr", 0.1243, 0.1562, 0.9412], ["O", 0.9962, 0.9971, 0.9655], ["O", 0.3151, 0.1219, 0.7406], ["Zr", 0.0168, 0.691, 0.6591], ["Zr", 0.5448, 0.5855, 0.7152], ["O", 0.9826, 0.933, 0.7461], ["O", 0.3041, 0.4647, 0.6962], ["N", 0.1643, 0.3415, 0.9615], ["Zr", 0.955, 0.1206, 0.7539], ["O", 0.0409, 0.6716, 0.9123], ["N", 0.0551, 0.1607, 0.7933], ["Zr", 0.803, 0.9553, 0.8259], ["O", 0.8174, 0.645, 0.6343], ["O", 0.5054, 0.7576, 0.7158], ["Al", 0.8466, 0.7678, 0.7638], ["O", 0.8189, 0.1801, 0.9641], ["O", 0.619, 0.2315, 0.7575], ["Al", 0.5096, 0.3197, 0.9499], ["O", 0.8228, 0.3185, 0.9112], ["N", 0.5039, 0.0038, 0.9609], ["O", 0.3481, 0.8475, 0.9112], ["N", 0.157, 0.7054, 0.8041], ["O", 0.3289, 0.6518, 0.6328], ["N", 0.74, 0.0693, 0.7371], ["Al", 0.6353, 0.0719, 0.7702], ["O", 0.6649, 0.3223, 0.9655], ["O", 0.3201, 0.1451, 0.6333], ["O", 0.6916, 0.2338, 0.687]]}, "definitions": "The barrier for holes is the channel's valence edge less the insulator's, and that for electrons is the insulator's conduction edge less the channel's. By our own rule, the glass's valence edge passes over one filled level for every 20 anions, which in oxides usually puts it 0.2 to 0.7 eV under the highest, and with nitrogen can put it further. Its conduction edge passes over up to as many empty levels that are spread over fewer than ten atoms.", "run_times": ["r²SCAN and HSE06 on the channel's crystal (8 atoms): 8 s on 16 vCPUs (Intel Xeon).", "melt, quench and vibrations of the glass with PET-MAD, 6 runs (112 atoms): 887 to 1,583 s each on 4 vCPUs (AMD EPYC, Intel Xeon).", "r²SCAN relaxation of the glass in the DFT code, 6 runs (112 atoms): 114 to 957 s each on 16 vCPUs (AMD EPYC).", "levels of the glass in the DFT code, once with HSE06 and twice with dielectric-dependent PBE0, 6 runs (112 atoms): 192 to 459 s each on 16 vCPUs (AMD EPYC, Intel Xeon).", "melt and quench of the insulator on the channel with PET-MAD, 10 runs (286 atoms): 1,195 to 3,772 s each on 16 vCPUs (AMD EPYC).", "r²SCAN relaxation of the stack in the DFT code, 10 runs (382 atoms): 178 to 679 s each on 16 vCPUs (AMD EPYC, Intel Xeon)."]}